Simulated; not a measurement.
{"formula": "FeGa3", "space_group": "P4_2/mnm", "property": "Raman spectrum", "method": {"name": "harmonic modes at Γ, from force constants, Born charges and Raman tensors by perturbation theory in r²SCAN, with Placzek's formula for a powder's areas at 532 nm and 300 K, off resonance", "program": "The DFT code, with our own scripts for the modes, their symmetries and their areas", "known_error": "In our tests on 40 insulators, half of 110 measured Raman lines were met within 1.4%, and nine in ten within 7%; the line of largest area was the one that is measured strongest in 8 of 10 crystals (whose spectra we took from memory), and no efficiency was set against a measured one."}, "notes": ["Strongest means of largest area. Widths aren't calculated, and a narrow line may stand taller.", "The remaining notes are on the crystal's structure and ground state.", "In an intermetallic compound, boride, carbide or silicide of a transition metal, the gap in r²SCAN can be too wide as well as too narrow."], "caution": "Some of these results are doubtful; see the notes after them.", "structure": {"cell": {"a": 6.185, "c": 6.495}, "sites": [["Fe", "4f", 0.157, 0.157, 0], ["Ga", "4c", 0, 0.5, 0], ["Ga", "8j", 0.3447, 0.3447, 0.2637]], "relaxed_in": "r²SCAN", "starting_structure": "a measured one from the Crystallography Open Database"}, "values": {"lines_allowed_by_symmetry": 12, "strongest_line_cm-1": 189, "strongest_line_percent_of_area": 41, "strongest_line_efficiency_1e-9_per_cm_per_sr": 40000, "total_efficiency_1e-9_per_cm_per_sr": 96000, "lines": [{"frequency_cm-1": 90, "symmetry": "Eg", "area_percent_of_strongest": 1, "kinetic_energy_and_motion": "Ga 100%"}, {"frequency_cm-1": 131, "symmetry": "B1g", "area_percent_of_strongest": 4, "kinetic_energy_and_motion": "Ga 98%"}, {"frequency_cm-1": 143, "symmetry": "Eg", "area_percent_of_strongest": "<1", "kinetic_energy_and_motion": "Ga 99%"}, {"frequency_cm-1": 152, "symmetry": "A1g", "area_percent_of_strongest": 40, "kinetic_energy_and_motion": "Ga 96%"}, {"frequency_cm-1": 169, "symmetry": "B2g", "area_percent_of_strongest": "<1", "kinetic_energy_and_motion": "Ga 100%"}, {"frequency_cm-1": 173, "symmetry": "Eg", "area_percent_of_strongest": 65, "kinetic_energy_and_motion": "Ga 73%, Fe 27%"}, {"frequency_cm-1": 189, "symmetry": "A1g", "area_percent_of_strongest": 100, "kinetic_energy_and_motion": "Ga 80%, Fe 20%"}, {"frequency_cm-1": 250, "symmetry": "B2g", "area_percent_of_strongest": "<1", "kinetic_energy_and_motion": "Ga 99%"}, {"frequency_cm-1": 270, "symmetry": "Eg", "area_percent_of_strongest": 5, "kinetic_energy_and_motion": "Fe 72%, Ga 28%"}, {"frequency_cm-1": 280, "symmetry": "B1g", "area_percent_of_strongest": 6, "kinetic_energy_and_motion": "Fe 98%"}, {"frequency_cm-1": 336, "symmetry": "B2g", "area_percent_of_strongest": 5, "kinetic_energy_and_motion": "Fe 99%"}, {"frequency_cm-1": 337, "symmetry": "A1g", "area_percent_of_strongest": 18, "kinetic_energy_and_motion": "Fe 76%, Ga 24%"}], "optical_modes_by_where_symmetry_allows_them": {"Raman": "3A1g + 2B1g + 3B2g + 4Eg", "infrared": "3A2u + 8Eu", "neither Raman nor infrared": "2A1u + 2A2g + 4B1u + 2B2u"}, "mean_electronic_permittivity": 22.2}, "measured": ["The measured highest infrared-active phonon that isn't an LO mode is 332 cm⁻¹, at 300 K, by infrared reflectance, on a single crystal (Martin et al., arXiv:2302.12137, 2023).", "A measured frequency includes anharmonicity, which a harmonic one leaves out, and a mode that the measurement doesn't see can lie higher."], "ground_state": {"method": "r²SCAN", "program": "dft", "energy_above_hull_meV_per_atom": 0, "magnetic_order": "none"}, "notes_on_the_results": {"notes": ["This crystal's measured lines, matched by symmetry and order, are from Martin et al. (arXiv:2302.12137; at 300 K) and from Martin et al. (arXiv:2302.12137; at 100 K).", "In the vibration at 189 cm⁻¹, with the largest move of an atom taken as 0.1 Å, the first-order changes of length include −0.04 to +0.04 Å for Fe–Ga (2.33 to 2.47 Å long, and changing most at 2.37).", "With a least direct gap of only 0.89 eV in r²SCAN, the Raman strengths are rough, and in our test a gap of 1.2 eV gave ZnO the wrong strongest line. They grow fast as a gap narrows, so any error in the gap shows in them, and a laser of 2.33 eV that is near the real gap, or above it, gives other strengths, by resonance.", "A separate calculation of its harmonic spectrum, by frozen waves, found no imaginary mode at its own wavevectors."]}, "run_times": {"this_property": ["r²SCAN DFPT Γ-point phonons, permittivity and Born charges with their ground state (16 atoms, 5×5×5 k-mesh, further k-points of its own for the field's response): 75 s on 16 vCPUs (AMD EPYC).", "r²SCAN DFPT Raman tensors and χ⁽²⁾ with their ground state (16 atoms, 4×4×4 k-mesh, further k-points of its own for the field's response): 3.6 min on 16 vCPUs (AMD EPYC).", "Together these used 77 vCPU-minutes."]}}